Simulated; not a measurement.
{"formula": "HgZn2Br6", "space_group": "C2/c", "property": "orbital make-up of the electronic states", "method": {"name": "r²SCAN+rVV10, with Löwdin's projections of the states", "program": "our DFT code", "known_error": "In our tests on 61 crystals, our DFT code and VASP agreed within 0.05 eV on a centre and 1 point on a share nine times in ten, but another choice of orbitals often changes a share by 10 to 60% of itself, and typically moves a centre by 0.1 eV, or by 0.3 for an early metal's d and 0.7 for a metal's p."}, "notes": ["Our DFT code projects the states on free atoms' orbitals, made orthogonal by Löwdin's method, and our own script averages over energy, so counts and shares are approximate.", "A shell's centre is the mean energy of the middle 80% of its filled states, over all its element's atoms, and its marks are the means around their 10% and 90% points. Its count includes its share of the bonds, so a formally empty shell has one too.", "In our tests against measurement (in arXiv:1505.05245 and arXiv:2007.11150), r²SCAN put the d states of Zn and Cd 1.6 to 3.2 eV too high.", "Energies are from the valence-band top, and states are counted down to −17 eV. A shell may have gaps between its marks, so its centre is a mean and needn't be a level. Weight in a distant band can pull a mark far out, and the centre too.", "The shares of the highest filled and the lowest empty state are means over any states that are degenerate with them. Those within 0.3 eV can differ, since a flatter band nearby can outweigh that state.", "These states are calculated without spin–orbit coupling, which would split Br 4p and Hg 5d.", "The remaining notes are on the crystal's structure and ground state.", "The gap of a halide in r²SCAN+rVV10 is typically 25 to 35% too narrow, by our tests.", "With spin–orbit coupling a gap in r²SCAN+rVV10 is usually too narrow, so it needn't be nearer the real one than the gap without."], "caution": "Some of these results are doubtful; see the notes after them.", "values": {"filled_shells": {"Hg 5d": {"electrons_per_atom": 10.0, "centre_eV": -5.54, "lower_mark_eV": -5.9, "upper_mark_eV": -4.2}, "Zn 3d": {"electrons_per_atom": 10.0, "centre_eV": -5.55, "lower_mark_eV": -5.8, "upper_mark_eV": -4.8}, "Br 4p": {"electrons_per_atom": 5.6, "centre_eV": -1.55, "lower_mark_eV": -4.2, "upper_mark_eV": -0.3}}, "shares_within_0.3_eV_of_the_valence_band_top_percent": {"Br 4p": 94, "Hg 5d": 3, "Zn 3d": 2, "the rest": 1}, "shares_within_0.3_eV_of_the_conduction_band_bottom_percent": {"Br 4p": 35, "the rest": 64}, "shares_of_the_highest_filled_state_percent": {"Br 4p": 95, "Zn 3d": 3, "Hg 5d": 2, "the rest": 1}, "shares_of_the_lowest_empty_state_percent": {"Br 4p": 32, "the rest": 67}}, "structure": {"cell": {"a": 13.959, "b": 12.55, "c": 6.594, "beta": 112.65}, "sites": [["Hg", "4e", 0, 0.1873, 0.25], ["Zn", "8f", 0.1985, 0.4187, 0.2967], ["Br", "8f", 0.1187, 0.0752, 0.6117], ["Br", "8f", 0.1279, 0.2612, 0.0791], ["Br", "8f", 0.1317, 0.4193, 0.5829]], "relaxed_in": "r²SCAN+rVV10", "starting_structure": "a calculated one from the Alexandria database"}, "ground_state": {"method": "r²SCAN+rVV10", "program": "our DFT code", "energy_above_hull_meV_per_atom": 24, "magnetic_order": "none"}, "notes_on_the_results": {"notes": ["The rest of the states lies in shells that aren't named, such as most elements' outer s, or in no orbital, as between the atoms. At the conduction-band bottom it is so large that the named shells are a poor description. Most metals' empty p shells aren't projected on, so their neighbours' counts and shares take in part of that weight.", "The remaining notes are on the crystal's structure and ground state.", "The crystal's relaxation moved far from the starting structure."]}, "run_times": {"this_property": ["Our DFT code, r²SCAN+rVV10 single point with density of states (18 atoms, 36 k-points, 441-point k-mesh for the density of states): 70 s on 16 vCPUs (Intel Xeon)."]}}